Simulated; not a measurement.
{"molecule": "Ti(OMe)4", "what": "The cross section and rate for the ionisation of tetramethoxotitanium by electrons, with its polarisability, in the gas", "formula": "C4H12O4Ti", "ligands": {"OMe": "methoxo"}, "about": "Each species is calculated as one molecule in vacuum, in its lowest form found. Molecules are chosen to fill series, and some have never been made.", "series": ["The ions of M(OMe)4, in the gas", "The ions of Ti(OMe)3X, in the gas", "The ions of TiX4, in the gas", "The ions of Ti(CF3)₄₋ₙ(OMe)ₙ, in the gas", "The ions of Ti(vinyl)₄₋ₙ(OMe)ₙ, in the gas", "The ions of Ti(SiH3)₄₋ₙ(OMe)ₙ, in the gas", "The ions of TiCl₄₋ₙ(OMe)ₙ, in the gas", "The ions of Ti(NCO)₄₋ₙ(OMe)ₙ, in the gas", "The ions of Ti(NHMe)₄₋ₙ(OMe)ₙ, in the gas", "The ions of Ti(OMe)ₙ, in the gas", "The ions of Ti(OMe)₄₋ₙ(SMe)ₙ, in the gas"], "method": {"structure": "The lowest form found of the neutral, a singlet, from starts that the learned potential OrbMol-v2 proposed. It was relaxed in ωB97X-D3(BJ), in PySCF.", "cross_section": "The binary-encounter-Bethe (BEB) model of Kim and Rudd (Phys. Rev. A 50, 3954), a formula with no fitted constant, on the binding and kinetic energies of Hartree–Fock orbitals from PySCF 2.15.1. Those are in def2-TZVP. The level with the largest share (97%) of the orbital that ωB97X-D3(BJ)'s ion lacks is moved to ωB97M-V's vertical ionisation energy, as is any that lies above that, and the others keep Hartree–Fock's energies, which are often too deep. The rates depend strongly on those levels, so they're rougher than the peak. It's the total over all the ions that a collision gives, but leaves out excitation followed by autoionisation. Orbitals of like energies are listed together. Atoms beyond Ne have that basis uncontracted, and SBKJC core potentials, after Huo and Kim (Chem. Phys. Lett. 319, 576). Ionisation from those cores is left out.", "on_G₀W₀'s_levels": "The same sum, on ωB97X-D3(BJ)'s orbitals in that basis, with their binding energies from PySCF's G₀W₀ (density-fitted, by analytic continuation), and with no level moved. Each estimates a band of the photoelectron spectrum, without spin–orbit coupling, though beyond about 20 eV a real band often breaks up into satellites. Levels that DFT puts deeper than 40 eV only keep DFT's energies, and are marked so. A level's make-up is Löwdin's, in the free atoms' orbitals.", "dipole_and_polarisability": "ωB97M-V without its VV10 term, in PySCF, with all electrons in x2c-TZVPPall and diffuse functions. The polarisability is the electronic part alone, from the dipole in small static fields."}, "checks_against_measurements": ["On 1 measured peak cross section of a transition metal's compound, BEB on Hartree–Fock's levels is off by 0.30 Å² (2.0%), but that is too few to judge. BEB on G₀W₀'s levels is off by 9.7%.", "The rates, and the cross sections away from the peak, aren't checked.", "On 23 measured first photoelectron bands of transition metals' compounds (mostly closed shells), G₀W₀ is off by a mean of 0.25 eV (2.6%) and at most 0.7 eV, which passes the limit of 5% that was set beforehand. Their deeper levels aren't checked.", "On 16 measured polarisabilities (of hydrides, halides, three metallocenes and OsO4), ωB97M-V is off by a mean of 0.31 Å³ (3.6%), which passes the limit of 6% that was set beforehand, as do its trends. It had no case like this one, so this counts as unchecked."], "vertical_ionisation_energy_eV": {"ωB97M-V": 9.78, "PBE0-D3(BJ)": 9.29, "r²SCAN-D4": 8.82, "B2GP-PLYP-D3(BJ)": 9.72, "CCSD(T)": 9.82}, "Hartree–Fock_orbitals_[binding_eV,kinetic_eV,electrons]": [[11.6, 55.1, 4, "moved to the ionisation energy"], [11.9, 54.3, 2], [12.4, 50.5, 6], [12.8, 48.5, 4], [16.3, 39.8, 6], [16.6, 45.7, 2], [16.8, 40.0, 8], [17.1, 43.8, 8], [24.6, 43.9, 8], [35.7, 72.1, 8], [52.8, 65.9, 6], [83.1, 37.7, 2], [306.8, 436.1, 8], [558.9, 794.4, 8]], "BEB_cross_section_Å²": {"10 eV": 0.0416, "12 eV": 0.452, "15 eV": 1.96, "20 eV": 5.62, "30 eV": 12.1, "50 eV": 18.1, "70 eV": 19.9, "100 eV": 20.1, "200 eV": 16.8, "500 eV": 10.3, "1000 eV": 6.34}, "its_peak": {"eV": 86, "Å²": 20.3}, "BEB_rate_coefficient_for_Maxwellian_electrons_m³_per_s": {"kT = 2 eV": {"value": 3.2e-16, "with_the_methods'_highest_and_lowest_ionisation_energies": [3.1e-16, 4.8e-16]}, "kT = 3 eV": {"value": 2.8e-15, "with_the_methods'_highest_and_lowest_ionisation_energies": [2.8e-15, 3.6e-15]}, "kT = 5 eV": {"value": 2e-14, "with_the_methods'_highest_and_lowest_ionisation_energies": [2e-14, 2.3e-14]}, "kT = 10 eV": {"value": 1.2e-13, "with_the_methods'_highest_and_lowest_ionisation_energies": [1.2e-13, 1.3e-13]}}, "on_G₀W₀'s_levels": {"G₀W₀_levels_[binding_eV,kinetic_eV,electrons,make-up]": [[10.1, 59.0, 6, "77% O 2p"], [10.9, 54.7, 6, "63% O 2p"], [11.3, 53.7, 4, "49% O 2p"], [15.0, 39.0, 6, "43% C 2p, 30% O 2p"], [15.3, 38.6, 8, "41% C 2p, 32% O 2p"], [15.3, 45.7, 8, "39% O 2p, 34% C 2p"], [15.6, 42.6, 2, "41% O 2p, 34% C 2p"], [21.8, 46.2, 8, "36% C 2s, 32% H 1s"], [30.0, 72.1, 8, "64% O 2s"], [45.0, 64.7, 6, "96% Ti 3p", "DFT's"], [70.1, 37.0, 2, "96% Ti 3s", "DFT's"], [280.7, 435.6, 8, "99% C 1s", "DFT's"], [522.5, 793.8, 8, "100% O 1s", "DFT's"]], "BEB_cross_section_Å²": {"12 eV": 0.838, "15 eV": 2.75, "20 eV": 7.67, "30 eV": 14.9, "50 eV": 21.4, "70 eV": 23.3, "100 eV": 23.2, "200 eV": 19.2, "500 eV": 11.6, "1000 eV": 7.13}, "its_peak": {"eV": 82, "Å²": 23.5}, "BEB_rate_coefficient_for_Maxwellian_electrons_m³_per_s": {"kT = 2 eV": 4.7e-16, "kT = 3 eV": 4e-15, "kT = 5 eV": 2.8e-14, "kT = 10 eV": 1.5e-13}, "agreement": "Its first level, at 10.08 eV, is 3% above ωB97M-V's vertical ionisation energy. Its peak is 16% above that on Hartree–Fock's levels, and its rate at kT = 3 eV is 43% above theirs."}, "in_ωB97M-V": {"dipole_moment_D": 0.03, "mean_polarisability_Å³": 16.4}, "atoms_in_ωB97X-D3(BJ)_Å": "Ti 0.000 0.000 0.000; C -1.404 -0.046 2.659; O -1.249 -0.212 1.273; H -0.539 0.484 3.096; H -2.316 0.539 2.870; H -1.501 -1.029 3.153; C 0.415 -2.205 -2.009; O 0.432 -1.570 -0.757; H 1.414 -2.613 -2.239; H 0.130 -1.500 -2.810; H -0.307 -3.040 -2.002; C -1.791 1.858 -1.551; O -0.649 1.091 -1.269; H -2.164 1.622 -2.563; H -1.546 2.934 -1.515; H -2.597 1.656 -0.824; C 2.836 0.374 0.917; O 1.475 0.686 0.760; H 3.057 -0.644 0.551; H 3.115 0.431 1.984; H 3.459 1.093 0.357", "run_times": ["ωB97X-D3(BJ) relaxations of a neutral species, with its vibrations, and its single points in four functionals and with spin–orbit coupling, and its ions at that structure, its Hartree–Fock orbitals and its dipole in small fields, in PySCF (21 atoms): 1,783 s on 8 vCPUs (AMD EPYC).", "ωB97X-D3(BJ) single points of a neutral and its cation, with the neutral's Hartree–Fock orbitals and G0W0 levels, in PySCF (21 atoms): 228 s on 8 vCPUs (AMD EPYC)."]}